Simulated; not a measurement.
{"formula": "PbGeTe2", "space_group": "R-3m", "property": "refractive index and optical absorption", "method": {"name": "r²SCAN+rVV10 by independent particles, moved to HSE06's gap, without excitons, local fields, phonons or spin–orbit coupling", "program": "dft", "known_error": "In our test on PbTe, whose gap spin–orbit coupling nearly closes, this method falsely made it a solar cell of 28% efficiency."}, "notes": ["If p, d or f levels of Pb and Te form a band edge, spin–orbit coupling mixes them, which can shrink the spread between polarisations.", "The onsets share the error of HSE06's gap. In our tests on 56 compounds of Tl, Pb or Bi, HSE06 without spin–orbit coupling missed the measured gap by 0.5 eV on average, and was usually too wide.", "Coordinates of k are in the reciprocal axes of the conventional cell.", "The remaining notes are on the crystal's structure and ground state.", "The ground state's two gaps alone don't show whether spin–orbit coupling has inverted the bands.", "Without spin–orbit coupling, the gap in r²SCAN+rVV10 of a compound of Pb, Bi or Po can be far wider than the real one, as it is in PbTe and Bi₂Te₃.", "With spin–orbit coupling a gap in r²SCAN+rVV10 is usually too narrow, unless the bands are inverted, so it needn't be nearer the real one than the gap without."], "caution": "Some of these results are doubtful; see the notes after them.", "structure": {"cell": {"a": 4.377, "c": 21.758}, "sites": [["Pb", "3a", 0, 0, 0], ["Ge", "3b", 0, 0, 0.5], ["Te", "6c", 0, 0, 0.2415]], "relaxed_in": "r²SCAN+rVV10", "starting_structure": "a calculated one from the Alexandria database"}, "values": {"refractive_index_at_long_wavelengths": 5.86, "electronic_permittivity": 34.3, "refractive_index_at_589_nm": 5.44, "refractive_index_at_589_nm_by_polarisation": {"across c": 5.45, "along c": 5.44}, "birefringence_at_long_wavelengths": 0.192, "birefringence_at_589_nm": 0.007, "abbe_number": null, "onset_of_direct_absorption_at_1_per_μm_eV": 1.03, "onset_above_band_gap_eV": 0.12, "onset_of_direct_absorption_at_10_per_μm_eV": 1.3, "direct_absorption_at_589_nm_per_μm": 170, "efficiency_of_an_ideal_solar_cell_0.5_μm_thick_by_direct_absorption_percent": 27.1}, "ground_state": {"method": "r²SCAN+rVV10", "program": "dft", "energy_above_hull_meV_per_atom": 50, "magnetic_order": "none"}, "notes_on_the_results": {"notes": ["Spin–orbit coupling takes much of HSE06's gap, so this spectrum, which lacks it, may be far from the real one.", "Every transition is moved up by 0.19 eV, which makes the least direct gap 0.95 eV, as in HSE06. The band gap in HSE06 is 0.91 eV, and without phonons nothing is absorbed between the two.", "The transition across r²SCAN+rVV10's least direct gap, at the zone-boundary point k = (0, 0.5, 1), is allowed: its Kane energy 2|p|²/m is 3.29 eV, as a mean over polarisations (2.0 across c and 5.8 along c).", "Some polarisation reaches 1 per μm at 0.99 eV, and at 1.10 eV all of them do, a spread of 0.11 eV. By axis, it is first reached at 1.10 eV across c and 0.99 eV along c.", "Up to 8 eV, the mean ε₂, smoothed by 0.1 eV, has peaks of 101 at 2.0 eV and 6.1 at 7.0 eV.", "Light of 589 nm lies above the direct gap, so the index there is the real part of a complex one, which we haven't tested and which can change fast with the wavelength. The mean index doesn't rise from 656 nm to 486, where it is 8.79 and 3.25, so it has no Abbe number.", "Sunlight (AM1.5G) offers 52.1 mA/cm² above the band gap of 0.91 eV, of which a film 500 nm thick on a mirror, with no reflection at its front, absorbs 47.6. With only the radiative loss of a perfect absorber with that gap, a film's efficiency would be 27.1%.", "Spin–orbit coupling, which is left out, narrows the least direct gap by 0.63 eV, and may move the onsets by as much. A solar cell's efficiency could be far from this one.", "Spin–orbit coupling may invert these bands, which would make this spectrum's edge false."]}, "run_times": {"this_property": ["HSE06 single point with band energies, 2 runs (4 atoms, 108 k-points): 10 s (bands at 1 k-point) and 19 s (bands at 5 k-points) on 16 vCPUs (Intel Xeon).", "r²SCAN+rVV10 single point with independent-particle optics (4 atoms, 256 k-points, 52 bands, k·p interpolation between the k-points): 30 s on 4 vCPUs (Intel Xeon).", "r²SCAN+rVV10 single point with independent-particle optics (4 atoms, 256 k-points, 1 k-point for the optics, 8 empty bands): 17 s on 4 vCPUs (Intel Xeon).", "Together these used 11 vCPU-minutes."]}}